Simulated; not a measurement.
{"title": "CH₃* + H* → CH₄(g), at facing atoms of two dimer rows (Si–CH₃ and Si–H) on otherwise H-covered Si(001)-2×1", "sort": "recombinative desorption", "process": "epitaxy on Si from the vapour, or its doping, pretreatment or contamination", "equation": "CH₃* + H* → CH₄(g)", "surface": "H-covered Si(001)-2×1: rows of dimers, eight to a cell. Each dangling bond bears H, except at the reacting site. The site is facing atoms of two dimer rows (Si and Si), of which the first bears CH₃ and the second H. In the equation, * marks a group on the surface.", "series": [{"series": "recombinative desorption, as the reaction changes (crystal: Si; face: (001)-2×1; cover of the other sites: H; site: facing atoms of two dimer rows)", "what_changes": "the reaction", "here": "CH₃* + H* → CH₄(g), at facing atoms of two dimer rows (Si–CH₃ and Si–H)"}, {"series": "recombinative desorption, as the site changes (reaction: CH₃* + H* → CH₄(g); crystal: Si; face: (001)-2×1; cover of the other sites: H)", "what_changes": "the site", "here": "at facing atoms of two dimer rows (Si–CH₃ and Si–H)"}, {"series": "recombinative desorption, as the cover of the other sites changes (reaction: CH₃* + H* → CH₄(g); crystal: Si; face: (001)-2×1; at facing atoms of two dimer rows (Si–CH₃ and Si–H))", "what_changes": "the cover of the other sites", "here": "H"}, {"series": "recombinative desorption, as the crystal changes (reaction: CH₃* + H* → CH₄(g); face: (001)-2×1; cover of the other sites: H; site: facing atoms of two dimer rows)", "what_changes": "the crystal", "here": "Si, at facing atoms of two dimer rows (Si–CH₃ and Si–H)"}, {"series": "recombinative desorption, as the site's atoms change (reaction: CH₃* + H* → CH₄(g); crystal: Si; face: (001)-2×1; cover of the other sites: H; site: facing atoms of two dimer rows)", "what_changes": "the site's atoms", "here": "at facing atoms of two dimer rows (Si–CH₃ and Si–H)"}], "method": {"slab": "The slab has 7 atomic layers, and was built at the bulk's r²SCAN+rVV10 lattice constants. Its lowest two layers are held, as is the underside's ending of H. The top's reconstruction and cover were chosen, and weren't tested against others. For this record DFT relaxed all but the 64 held atoms of the slab's 163 (Si₁₁₂CH₅₀), in a periodic cell of 15.37 by 15.37 Å at 90° (2.36 nm²) that is 25 Å high. Any DFT that went into making the slab beforehand, as for its lattice constants, was done in our DFT code, another plane-wave PAW code.", "dft": "Plane-wave PAW DFT in VASP 6.6.1, with a cutoff of 500 eV, the single k-point (0.25, 0.25), Gaussian smearing of 0.02 eV and a dipole correction. Each gas is one molecule in a box, at the same cutoff. The PAW datasets are VASP's C_GW_new, H_GW and Si, whose projectors are applied in real space on slabs. Structures were converged on r²SCAN+rVV10's own forces, to 0.03 eV/Å unless a doubt says otherwise, by our optimiser, in which a learned potential only chooses the next point. Each energy is then a single point from a fresh start, with its total moment held at a whole number. Where a closed shell on a slab had orbitals that polarise easily, or a narrow gap, a start with opposed moments was tried too, and a triplet if that won, if the gap was narrow or, in r²SCAN+rVV10, if one atom had filled and empty levels close together. A molecule with a small gap was tried at other total moments. Other methods began from r²SCAN+rVV10's moments, and on a slab kept an open shell's total. The lowest state is given, and that search can miss a lower one. The values in HSE06-D3(BJ), rev-vdW-DF2 and RPBE are such single points on r²SCAN+rVV10's structures, and not those methods' own minima or saddles. RPBE has no dispersion term, so can put a state that dispersion binds, as it does a large adsorbed molecule, far too high. Short launches in RPBE start each run, seed its spins, and print the charges of r²SCAN+rVV10's orbitals, which they then hold still. Their energies and forces, of which VASP can warn, aren't used.", "search": "Paths were searched with the potential PET-MAD (PET-MAD-S 1.6, learned from r²SCAN without spin), with D3(BJ) added. From 1 choice of reacting atoms it relaxed 98 poses with the bonds half made, tried to climb from 4 of them to saddles, and drove the bonds from 10 other starts, and found 14 paths, repeats included. 2 of the lowest paths were then tried in DFT. The record gives one that runs downhill from the gas if there is one, and otherwise the lowest, preferring those without side reactions. Each saddle has a negative curvature in DFT, and was followed down on both sides. A lower path, or another reaction altogether, may exist.", "zero_point_terms": "They are harmonic, from the vibrations of 15 atoms at and around the reacting bonds, with all the others held. Each is for r²SCAN+rVV10's own states, and needn't suit a method whose value is between others. DFT's are from central differences of 0.03 Å, which soften the turning of an X–H, so that a free H₂'s or HF's reads up to about 200i cm⁻¹. "}, "known_errors": ["This sort of step missed our check against measurements. Against 6 measured barriers to the desorption of H₂ from Si, Ge and diamond, and of HCl and HBr from Ge, with zero-point terms added and the lowest of our mechanisms for each, r²SCAN+rVV10 was off by 0.33 eV on average (15% of their mean size), and too high in 4. On the same structures the error was 0.34 eV (15%) in HSE06-D3(BJ), 0.43 eV (19%) in rev-vdW-DF2, 0.49 eV (21%) in RPBE. Of 8 differences over 0.3 eV between those cases, r²SCAN+rVV10 had the right sign in 8, and was off by 0.63 eV (39%) on average. Most of the references rest on desorption peaks with an assumed prefactor, and are uncertain by about 15%. The largest misses, on diamond, are each for one mechanism. These checks, and any counts of repeated searches, are from calculations in our DFT code, another code. On our DFT code's structures for 81 cases, VASP's barriers and energies differed from that code's by a mean 0.016 eV in r²SCAN+rVV10 (1.4% of their mean size), by 0.009 eV or less in HSE06-D3(BJ) and RPBE (under 1%), and by 0.031 eV in rev-vdW-DF2 (3%). In the 38 quickest of 64 cases that were repeated whole, r²SCAN+rVV10's values differed by a median 0.013 eV (1%). But three of those searches ended with another path or site, and had values up to fourfold, or 1.5 eV, apart.", "In 94 random steps of this kind, a second search with two to four times the tries found a path more than 0.1 eV lower, or one with no barrier, in 6, where barriers averaged 1.0 eV. Six slower ones hadn't ended, and neither search can find a mechanism that wasn't among its routes.", "In our DFT code, a finer k-mesh moved barriers and reaction energies by under 0.01 eV on average (under 1%), and by 0.17 eV at most.", "Energies are electronic ones, extrapolated to no smearing, with no zero-point, thermal or entropy terms and no spin–orbit coupling. They hold for this slab and coverage, and the slab's size wasn't varied for this case."], "reacting_bonds": {"site_and_mechanism": "the two groups join and leave", "bonds_to_form": ["C160–H159"], "bonds_to_break": ["Si11–C160", "Si10–H159"]}, "outcome": "One saddle was found on the path.", "values": [{"quantity": "barrier", "definition": "The energy of the saddle less that of the surface before the step.", "eV": {"r²SCAN+rVV10": 2.9, "HSE06-D3(BJ)": 3.01, "rev-vdW-DF2": 2.66, "RPBE": 2.85}, "agreement": "The slab's 3 methods with dispersion span 0.35 eV, or 12% of r²SCAN+rVV10's value.", "zero_point_term_to_add_eV": {"r²SCAN+rVV10": -0.07}}, {"quantity": "reverse barrier", "definition": "The energy of the saddle less that of the path's end.", "eV": {"r²SCAN+rVV10": 0.9, "HSE06-D3(BJ)": 1.04, "rev-vdW-DF2": 0.67, "RPBE": 1.02}, "agreement": "The slab's 3 methods with dispersion span 0.37 eV, or 41% of r²SCAN+rVV10's value.", "zero_point_term_to_add_eV": {"r²SCAN+rVV10": -0.1}}, {"quantity": "reaction energy", "definition": "The energy of the products apart less that of the surface before the step. It's negative where the step releases energy. The surface after is the lowest of 3 relaxed forms.", "eV": {"r²SCAN+rVV10": 2.14, "HSE06-D3(BJ)": 2.14, "rev-vdW-DF2": 2.14, "RPBE": 1.75}, "agreement": "The slab's 3 methods with dispersion agree on the sign, and span 0.00 eV, or 0% of r²SCAN+rVV10's value. RPBE, without dispersion, has the same sign as r²SCAN+rVV10.", "zero_point_term_to_add_eV": {"r²SCAN+rVV10": 0.02}}, {"quantity": "reaction energy before anything leaves", "definition": "The energy of the path's end less that of the surface before the step.", "eV": {"r²SCAN+rVV10": 2.0, "HSE06-D3(BJ)": 1.97, "rev-vdW-DF2": 1.99, "RPBE": 1.83}, "agreement": "The slab's 3 methods with dispersion agree on the sign, and span 0.03 eV, or 2% of r²SCAN+rVV10's value. RPBE, without dispersion, has the same sign as r²SCAN+rVV10.", "zero_point_term_to_add_eV": {"r²SCAN+rVV10": 0.03}}, {"quantity": "desorption energy of what leaves", "definition": "The energy of the products apart less that of the path's end. It includes the surface's relaxation afterwards, and no barrier to it was searched for.", "eV": {"r²SCAN+rVV10": 0.13, "HSE06-D3(BJ)": 0.17, "rev-vdW-DF2": 0.15, "RPBE": -0.08}, "agreement": "The slab's 3 methods with dispersion agree on the sign, and span 0.04 eV, or 31% of r²SCAN+rVV10's value. RPBE, without dispersion, has the opposite sign to r²SCAN+rVV10.", "zero_point_term_to_add_eV": {"r²SCAN+rVV10": -0.02}}], "rate_constants": {"about": "log₁₀ of rates in s⁻¹ over one saddle at one site, by harmonic transition-state theory. Each takes its method's energies, and r²SCAN+rVV10's quantum vibrations of the atoms that the zero-point terms cover, with those under 50 cm⁻¹ raised to that. The spread is that of the methods with dispersion. It isn't the whole error, since tunnelling, other paths, anharmonic motion and the other atoms' entropy are left out. None is given where a barrier is too low for the theory, or from a molecule that the method binds by under 3kT. They haven't been checked against measurements, and aren't rates of growth or etching.", "tables": [{"of": "From the surface before the step over the saddle.", "rates": [{"celsius": 400, "log10_per_second": {"r²SCAN+rVV10": -8.6, "HSE06-D3(BJ)": -9.4, "rev-vdW-DF2": -6.8, "RPBE": -8.2}, "spread_in_decades": 2.6}, {"celsius": 600, "log10_per_second": {"r²SCAN+rVV10": -3.7, "HSE06-D3(BJ)": -4.3, "rev-vdW-DF2": -2.3, "RPBE": -3.4}, "spread_in_decades": 2.0}, {"celsius": 800, "log10_per_second": {"r²SCAN+rVV10": -0.6, "HSE06-D3(BJ)": -1.1, "rev-vdW-DF2": 0.5, "RPBE": -0.4}, "spread_in_decades": 1.6}, {"celsius": 1000, "log10_per_second": {"r²SCAN+rVV10": 1.5, "HSE06-D3(BJ)": 1.1, "rev-vdW-DF2": 2.4, "RPBE": 1.7}, "spread_in_decades": 1.3}]}]}, "notes": ["HSE06-D3(BJ)'s exact exchange is on VASP's coarser grid (PRECFOCK = Fast). "], "states": {"about": "All of these are r²SCAN+rVV10's, unless a key names another method. An atom's number is its place in the cell, and a bonded neighbour is any atom within about 1.3 times the sum of the covalent radii, which at a saddle can be a mere contact. Energies count from the surface before the step, with any arriving gas far away. An imaginary wavenumber is from DFT's curvature along a direction that the optimiser's model gave, so its size is roughly a lower limit. Stiff vibrations are the harmonic ones above 1300 cm⁻¹, of the atoms around the reacting bonds alone. An atom's moment is that within its Voronoi cell. A slab's gap and edges are those of the whole thin slab at its k-points, surface states and underside included, so they aren't the material's own. Those points omit Γ, so they can overstate even the slab's gap, and serve only to compare states. Where a molecule has no bound empty level, its LUMO is a state of its box. The dipole is the whole cell's, and is positive where its positive end is on top. Bader's charges are left out where their basins were doubtful, and on a slab with covalent bonds between like atoms, where their signs can mislead. Hirshfeld's are on another scale, and are usually several times smaller. ", "in_order": [{"state": "the surface before the step", "is": "a minimum", "energy_eV": 0.0, "lengths_Å": {"C160–H159": 4.11, "Si11–C160": 1.88, "Si10–H159": 1.49}, "stiff_vibrations_per_cm": [1435, 1437, 2143, 2147, 2157, 3015, 3103, 3104], "bonded_neighbours_Å": {"Si10": "H159 1.49, Si26 2.36, Si22 2.36, Si9 2.41", "Si11": "C160 1.88, Si23 2.36, Si27 2.36, Si12 2.41", "H159": "Si10 1.49", "C160": "H162 1.09, H163 1.09, H161 1.09, Si11 1.88"}, "hirshfeld_charges_e": {"Si10": 0.07, "Si11": 0.12, "H159": -0.07, "C160": -0.2}, "gap_eV": {"r²SCAN+rVV10": 1.97, "HSE06-D3(BJ)": 2.4}, "band_edges_from_the_vacuum_eV": {"r²SCAN+rVV10": {"highest_filled": -5.3, "lowest_empty": -3.32}, "HSE06-D3(BJ)": {"highest_filled": -5.55, "lowest_empty": -3.14}}, "dipole_e_Å": 0.32}, {"state": "the path's start", "is": "a minimum", "energy_eV": 0.0, "lengths_Å": {"C160–H159": 4.07, "Si11–C160": 1.88, "Si10–H159": 1.49}}, {"state": "the saddle", "is": "a saddle", "energy_eV": 2.9, "lengths_Å": {"C160–H159": 1.38, "Si11–C160": 2.6, "Si10–H159": 1.78}, "angles_deg": {"Si11–C160–H159": 155, "Si10–H159–C160": 139}, "imaginary_wavenumber_per_cm": 955, "stiff_vibrations_per_cm": [1329, 1350, 1389, 2156, 2160, 3063, 3241, 3248], "bonded_neighbours_Å": {"Si10": "H159 1.78, Si26 2.35, Si22 2.35, Si9 2.43", "Si11": "Si27 2.35, Si23 2.35, Si12 2.45", "H159": "C160 1.38, Si10 1.78", "C160": "H161 1.08, H163 1.08, H162 1.08, H159 1.38"}, "hirshfeld_charges_e": {"Si10": 0.05, "Si11": 0.04, "H159": -0.02, "C160": -0.12}, "gap_eV": {"r²SCAN+rVV10": 1.11, "HSE06-D3(BJ)": 1.42}, "dipole_e_Å": 0.34}, {"state": "the path's end", "is": "a minimum", "energy_eV": 2.0, "lengths_Å": {"C160–H159": 1.09, "Si11–C160": 4.16, "Si10–H159": 3.59}, "bonded_neighbours_Å": {"Si10": "Si22 2.34, Si26 2.34, Si9 2.40", "Si11": "Si23 2.34, Si27 2.34, Si12 2.40", "H159": "C160 1.09", "C160": "H163 1.09, H159 1.09, H162 1.09, H161 1.09"}, "hirshfeld_charges_e": {"Si10": 0.03, "Si11": 0.03, "H159": 0.03, "C160": -0.17}, "moments_muB": {"cell": 0.0, "Si11": 0.64, "Si10": -0.64}, "gap_eV": {"r²SCAN+rVV10": 1.22, "HSE06-D3(BJ)": 1.56}, "dipole_e_Å": 0.21}, {"state": "the surface after the step", "is": "a minimum", "stiff_vibrations_per_cm": [2157, 2160], "bonded_neighbours_Å": {"Si10": "Si26 2.34, Si22 2.34, Si9 2.40", "Si11": "Si23 2.34, Si27 2.34, Si12 2.40"}, "hirshfeld_charges_e": {"Si10": 0.01, "Si11": 0.01}, "moments_muB": {"cell": 0.0, "Si11": 0.67, "Si10": -0.67}, "gap_eV": {"r²SCAN+rVV10": 1.22, "HSE06-D3(BJ)": 1.56}, "band_edges_from_the_vacuum_eV": {"r²SCAN+rVV10": {"highest_filled": -5.13, "lowest_empty": -3.91}, "HSE06-D3(BJ)": {"highest_filled": -5.32, "lowest_empty": -3.75}}, "dipole_e_Å": 0.19}, {"state": "the leaving gas", "is": "a molecule of CH₄", "lengths_Å": {"C160–H159": 1.09}, "bonded_neighbours_Å": {"H159": "C160 1.09", "C160": "H162 1.09, H159 1.09, H161 1.09, H163 1.09"}, "hirshfeld_charges_e": {"H159": 0.04, "C160": -0.16}, "homo_lumo_gap_eV": {"r²SCAN+rVV10": 9.68, "HSE06-D3(BJ)": 10.15}}]}, "structures": {"about": "Positions in Å of the reacting groups and the atoms that hold them, with the vacuum along +z. The slab is periodic in its plane, so two bonded atoms may be printed a cell apart. The minima and saddles are r²SCAN+rVV10's.", "the path's start": "Si9 0.72 7.69 14.97; Si10 3.12 7.69 14.97; Si11 8.39 7.69 15.01; Si12 10.80 7.69 14.98; Si22 3.74 5.76 13.76; Si23 7.80 5.78 13.76; Si26 3.74 9.61 13.76; Si27 7.80 9.60 13.76; H159 3.65 7.69 16.37; C160 7.70 7.68 16.77; H161 6.61 7.67 16.74; H162 8.03 6.79 17.31; H163 8.03 8.56 17.32", "the saddle": "Si9 0.76 7.69 15.02; Si10 3.19 7.69 14.99; Si11 8.28 7.69 15.00; Si12 10.73 7.69 15.03; Si22 3.74 5.77 13.74; Si23 7.80 5.78 13.72; Si26 3.74 9.60 13.74; Si27 7.80 9.60 13.72; H159 4.55 7.69 16.13; C160 5.93 7.69 16.11; H161 5.95 7.67 15.03; H162 6.14 6.76 16.64; H163 6.13 8.63 16.61", "the path's end": "Si9 0.71 7.69 14.98; Si10 3.10 7.69 14.93; Si11 8.43 7.69 14.93; Si12 10.83 7.69 14.97; Si22 3.74 5.76 13.76; Si23 7.79 5.76 13.76; Si26 3.74 9.61 13.77; Si27 7.79 9.62 13.76; H159 4.61 9.27 17.78; C160 5.69 9.30 17.61; H161 5.88 9.39 16.54; H162 6.15 8.38 17.98; H163 6.12 10.16 18.13"}, "run_times": ["relaxations with the learned potential PET-MAD and D3(BJ) (163 atoms): 42 s on 8 vCPUs (AMD EPYC).", "search for the step's paths with the learned potential PET-MAD and D3(BJ) (163 atoms): 887 s on 16 vCPUs (Intel Xeon).", "r²SCAN+rVV10 relaxation in VASP, with the learned potential PET-MAD choosing the steps, 6 runs (158 to 163 atoms): 1,053 to 3,096 s each on 32 vCPUs (AMD EPYC, Intel Xeon).", "r²SCAN+rVV10 single point in VASP, after a rough start in RPBE, 10 runs (158 to 163 atoms): 472 to 5,830 s each on 32 vCPUs (AMD EPYC, Intel Xeon).", "r²SCAN+rVV10 search for saddles and their ends in VASP, with the learned potential PET-MAD choosing the steps (163 atoms): 22,010 s on 32 vCPUs (AMD EPYC).", "r²SCAN+rVV10 relaxation of a molecule in VASP, with the learned potential PET-MAD choosing the steps (5 atoms): 88 s on 8 vCPUs (Intel Xeon).", "r²SCAN+rVV10 single point of a molecule in VASP, after a rough start in RPBE (5 atoms): 73 s on 8 vCPUs (Intel Xeon).", "rev-vdW-DF2 single point of a molecule in VASP, after a rough start in RPBE (5 atoms): 31 s on 8 vCPUs (Intel Xeon).", "RPBE single point of a molecule in VASP, after a rough start in RPBE (5 atoms): 23 s on 8 vCPUs (Intel Xeon).", "HSE06-D3(BJ) single point of a molecule in VASP, after a rough start in RPBE (5 atoms): 32 s on 8 vCPUs (Intel Xeon).", "rev-vdW-DF2 single point in VASP, after a rough start in RPBE, 4 runs (158 to 163 atoms): 451 to 1,073 s each on 16 vCPUs (AMD EPYC, Intel Xeon).", "RPBE single point in VASP, after a rough start in RPBE, 4 runs (158 to 163 atoms): 323 to 939 s each on 16 vCPUs (AMD EPYC, Intel Xeon).", "HSE06-D3(BJ) single point in VASP, after a rough start in RPBE, 4 runs (158 to 163 atoms): 1,595 to 4,604 s each on 32 vCPUs (AMD EPYC, Intel Xeon).", "r²SCAN+rVV10 force constants by finite differences in VASP, 4 runs (158 to 163 atoms): 9,035 to 22,861 s each on 32 vCPUs (AMD EPYC, Intel Xeon).", "r²SCAN+rVV10 force constants by finite differences in VASP (5 atoms): 734 s on 8 vCPUs (Intel Xeon)."]}